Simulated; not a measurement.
{"formula": "LaCmO2Br2", "space_group": "P4mm", "property": "electric field gradients and quadrupole couplings", "method": {"name": "r²SCAN+rVV10", "program": "dft", "known_error": "In our tests on 74 crystals, none a known magnet or with a U, 83 quadrupole couplings lay typically 10% from the measured ones, but small ones can be far off, and in four salts with nearly degenerate d orbitals Fe's Mössbauer splittings were mostly 1.6 to 3 times too large."}, "notes": ["The gradients are for atoms at rest. Vzz is the tensor's principal value of largest size. A coupling is the size of eQVzz/h, for the isotope's tabulated quadrupole moment Q (Stone, IAEA, INDC(NDS)-0833, 2021). A site's number counts its element's sites in the structure's order.", "Spin–orbit coupling is left out, which can move the gradients at and beside Cm. In our tests it moved some heavy elements' by next to nothing, and Bi's in Bi₂Se₃ by over half.", "The gradients are those of the magnetic state, whose order, uneven filling of the orbitals or slight distortion can give a site a gradient or an asymmetry that the structure's symmetry forbids. Where it makes a site's atoms differ, the largest is given. An NQR line leaves out the hyperfine field of that order, which would split it.", "The remaining notes are on the crystal's structure and ground state.", "Nearly all the compounds of Cm from which the hull is built are copies of like elements' compounds, so a missing competing phase is likelier than usual.", "The gap in r²SCAN+rVV10 is typically 20 to 30% too narrow, by our tests.", "With spin–orbit coupling a gap in r²SCAN+rVV10 is usually too narrow, so it needn't be nearer the real one than the gap without.", "r²SCAN+rVV10 can choose the wrong magnetic order, or give one to a crystal that really has none."], "caution": "Some of these results are doubtful; see the notes after them.", "values": {"sites": {"La": {"Vzz_1e21_V_per_m2": 8.29, "asymmetry": 0.0, "isotope": "139La", "quadrupole_coupling_size_MHz": 41.3, "highest_NQR_line_MHz": 8.85}, "Cm": {"Vzz_1e21_V_per_m2": null}, "O": {"Vzz_1e21_V_per_m2": -1.08, "asymmetry": 0.85, "isotope": "17O", "quadrupole_coupling_size_MHz": 0.666, "highest_NQR_line_MHz": 0.181}, "Br1": {"Vzz_1e21_V_per_m2": -4.0, "asymmetry": 0.0, "Vzz_axis": "along c (towards a neighbouring La)", "isotope": "79Br", "quadrupole_coupling_size_MHz": 29.9, "highest_NQR_line_MHz": 14.9}, "Br2": {"Vzz_1e21_V_per_m2": -1.55, "asymmetry": 0.0, "Vzz_axis": "along c (towards a neighbouring Cm)", "isotope": "79Br", "quadrupole_coupling_size_MHz": 11.6, "highest_NQR_line_MHz": 5.8}}}, "structure": {"cell": {"a": 4.061, "c": 7.495}, "sites": [["La", "1a", 0, 0, 0], ["Cm", "1b", 0.5, 0.5, 0.3187], ["O", "2c", 0.5, 0, 0.1648], ["Br", "1a", 0, 0, 0.5183], ["Br", "1b", 0.5, 0.5, 0.7986]], "relaxed_in": "r²SCAN+rVV10", "starting_structure": "a guess, made by putting other elements into another crystal's structure, with its cell estimated from like compounds, by learned potentials and a fit to DFT's volumes"}, "ground_state": {"method": "r²SCAN+rVV10", "program": "dft", "energy_above_hull_meV_per_atom": 9, "magnetic_order": "antiferromagnetic"}, "notes_on_the_results": {"notes": ["In 10²¹ V/m², Vzz comes out as +38.2 (asymmetry 0.00) at Cm. That isn't given as a value, since the f shell may be partly filled, and this calculation can't be relied on for which of its orbitals are filled.", "By Löwdin's projections, Br1's p orbital along the axis of Vzz holds 1.81 electrons, and the two across it 1.79 each on average; Br2's p orbital along the axis of Vzz holds 1.81 electrons, and the two across it 1.80 each on average. These counts move charge from anions to cations, so they compare only between sites with like neighbours, and to about 0.03 electron. In our tests an imbalance of under 0.2 electron followed the gradient poorly.", "Where the asymmetry is near 1, Vzz's sign and axis say little.", "The remaining notes are on the crystal's structure and ground state.", "The crystal's relaxation moved far from the starting structure.", "The crystal's strongest bonds, judged by their lengths, formed layers before its relaxation, and now form a three-dimensional network."]}, "run_times": {"this_property": ["r²SCAN+rVV10 single point with electric field gradients (12 atoms, 147 k-points, spin-polarised): 91 s on 4 vCPUs (Intel Xeon).", "r²SCAN+rVV10 single point (12 atoms, 147 k-points, spin-polarised): 2.5 min on 4 vCPUs (Intel Xeon).", "Together these used 16 vCPU-minutes."]}}